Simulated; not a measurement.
{"formula": "AgMgSe2", "space_group": "P4/mmm", "property": "orbital make-up of the electronic states", "method": {"name": "r²SCAN, with Löwdin's projections of the states", "program": "our DFT code", "known_error": "In our tests on 61 crystals, our DFT code and VASP agreed within 0.05 eV on a centre and 1 point on a share nine times in ten, but another choice of orbitals often changes a share by 10 to 60% of itself, and typically moves a centre by 0.1 eV, or by 0.3 for an early metal's d and 0.7 for a metal's p."}, "notes": ["Our DFT code projects the states on free atoms' orbitals, made orthogonal by Löwdin's method, and our own script averages over energy, so counts and shares are approximate.", "A shell's centre is the mean energy of the middle 80% of its filled states, over all its element's atoms, and its marks are the means around their 10% and 90% points. Its count includes its share of the bonds, so a formally empty shell has one too.", "Energies are from the Fermi level, and states are counted down to −12 eV, or −17 for Se 4p. A shell may have gaps between its marks, so its centre is a mean and needn't be a level. Weight in a distant band can pull a mark far out, and the centre too.", "Densities of states are of both spins, and are converged to about 5%, except beside narrow peaks and in dips. Those at the Fermi level are averaged over about 0.1 eV, so beside a steep edge they take in its tail.", "The rest of the states lies in shells that aren't named, such as most elements' outer s, or in no orbital, as between the atoms. Most metals' empty p shells aren't projected on, so their neighbours' counts and shares take in part of that weight.", "These states are calculated without spin–orbit coupling, which would split Se 4p."], "values": {"filled_shells": {"Ag 4d": {"electrons_per_atom": 9.7, "centre_eV": -4.27, "lower_mark_eV": -5.2, "upper_mark_eV": -2.7}, "Se 4p": {"electrons_per_atom": 5.0, "centre_eV": -2.82, "lower_mark_eV": -5.2, "upper_mark_eV": -0.9}}, "states_at_the_fermi_level_per_eV_per_atom": 0.29, "mean_states_per_eV_per_atom_in_ranges_from_the_fermi_level": {"−1.5 to 0 eV": 0.47, "−0.3 to 0 eV": 0.31, "0 to 0.3 eV": 0.29, "0 to 1.5 eV": 0.17}, "shares_at_the_fermi_level_percent": {"Se 4p": 76, "Ag 4d": 19, "the rest": 5}, "states_at_the_fermi_level_per_eV_per_atom_of_its_element": {"Ag 4d": 0.22, "Se 4p": 0.45}}, "structure": {"cell": {"a": 3.878, "c": 5.463}, "sites": [["Ag", "1a", 0, 0, 0], ["Mg", "1d", 0.5, 0.5, 0.5], ["Se", "1b", 0, 0, 0.5], ["Se", "1c", 0.5, 0.5, 0]], "relaxed_in": "r²SCAN", "starting_structure": "a calculated one from the Alexandria database"}, "ground_state": {"method": "r²SCAN", "program": "our DFT code", "energy_above_hull_meV_per_atom": 31, "magnetic_order": "none"}, "notes_on_the_results": {"notes": ["Within 1.5 eV of the Fermi level the density of states, per eV and atom and averaged over about 0.1 eV, is highest (0.81) at the lower end of that range. Within 1.5 eV of the Fermi level it is lowest (0.000) at +1.45 eV."]}, "run_times": {"this_property": ["Our DFT code, r²SCAN single point with density of states (4 atoms, 567 k-points, 3,468-point k-mesh for the density of states): 18 s on 4 vCPUs (AMD EPYC)."]}}